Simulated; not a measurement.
{"material": "amorphous Ga₀.₇Zr₀.₃O₁.₆₅ on 4H-SiC", "family": "amorphous insulators on GaN and silicon carbide", "design": {"channel": "4H-SiC", "host": "Ga", "guest": "Zr", "share": 0.3, "nitrogen": 0}, "what": "one cell of amorphous Ga₀.₇Zr₀.₃O₁.₆₅", "formula": "Ga30Zr13O71", "method": "Quenched from the melt with the learned potential PET-MAD, which also gave the vibrations, and relaxed with its cell in r²SCAN (our DFT code). The gap with vibrations is from one snapshot, so its difference from the gap at rest is noisy. A gap is at Γ. It passes over one filled level for every 20 anions, and up to as many empty ones that are spread over fewer than ten atoms. The optical permittivity is from r²SCAN in VASP.", "check_against_measurements": {"summary": "Barriers for holes were compared with 18 photoemission values from three groups, mostly of simple oxides on GaN. A change of insulator within one group's values was 0.63 eV off, against 1.03 eV for predicting no change, but among the metal oxides alone it was hardly better than predicting no change. Barriers for electrons failed the same check (1.6 eV off, no better than no change), and oxynitrides, the interface's own dipole and the other properties are unchecked.", "properties": {"barrier for holes": {"bar": "missed, with an error in a change of 0.63 eV, where 0.5 was allowed and predicting no change gives 1.03", "least_change_taken_as_resolved": "0.65 eV"}}, "failed": {"barrier for electrons": "an error in a change of 1.63 eV, against a bar of 0.50 and 1.60 for predicting no change"}}, "known_limit": "Against 12 measured cases on GaN and SiC, ten of this method's conduction edges were within about 0.8 eV, as often high as low. MgO's was about 3 eV too low, and that of an oxide of Al and Ti 1.5 eV too high. So a change in the barrier for electrons between insulators was no better than predicting none.", "caveats": ["By our own rule, a cell is partly crystallised if its cations' strongest Bragg peak is over half a perfect crystal's. Glassy ones have 0.15 to 0.4 of it, and some lie between.", "The hybrid's gaps of these glasses can miss those of real films by about 2 eV either way. Silica's is 9.9 eV against a measured 8.9 (Afanas'ev and Stesmans, 2000), and MgO's barriers on GaN are 2.3 eV for holes and 0.1 for electrons, against a measured 1.2 and 2.8 (Supardan and colleagues, 2019)."], "quench_ps": 15.0, "partly_crystallised": false, "density_g_cm3": 5.057, "optical_permittivity_zz": 3.728, "gap_ev": {"r2scan": 3.526, "hse06": 4.636, "dielectric_dependent_pbe0": 5.558, "dielectric_dependent_pbe0_with_vibrations": 5.174}, "cations": {"Ga": {"anions_around": 4.367, "median_bond_angstrom": 1.872}, "Zr": {"anions_around": 6.462, "median_bond_angstrom": 2.139}}, "largest_force_left_ev_angstrom": 0.055, "structure_from_learned_potential": {"lattice_angstrom": [[11.34, 0.0, 0.0], [0.0, 11.34, 0.0], [0.0, 0.0, 11.34]], "sites_fractional": [["O", 0.9044, 0.8963, 0.1725], ["O", 0.5072, 0.4833, 0.9934], ["Zr", 0.8368, 0.2789, 0.0444], ["Ga", 0.2737, 0.1428, 0.9132], ["Ga", 0.6811, 0.4685, 0.2419], ["O", 0.1425, 0.2458, 0.606], ["O", 0.684, 0.4658, 0.6229], ["Ga", 0.1632, 0.6353, 0.4672], ["Ga", 0.4003, 0.5429, 0.6168], ["O", 0.7268, 0.5938, 0.3337], ["Ga", 0.3995, 0.4212, 0.1], ["O", 0.3174, 0.7967, 0.0442], ["O", 0.8277, 0.6243, 0.5687], ["Ga", 0.7372, 0.7583, 0.3111], ["Ga", 0.0969, 0.4015, 0.627], ["Ga", 0.4687, 0.0986, 0.502], ["Zr", 0.183, 0.841, 0.9091], ["O", 0.5528, 0.1458, 0.3066], ["Ga", 0.9004, 0.2558, 0.7455], ["O", 0.9944, 0.8024, 0.9407], ["O", 0.8603, 0.8695, 0.6573], ["O", 0.1093, 0.4806, 0.4846], ["Zr", 0.3982, 0.6026, 0.3376], ["Ga", 0.4798, 0.1331, 0.1414], ["O", 0.3145, 0.6427, 0.5223], ["O", 0.6676, 0.8923, 0.246], ["O", 0.5548, 0.8493, 0.6742], ["Ga", 0.8038, 0.0486, 0.6566], ["O", 0.4009, 0.5486, 0.7868], ["Ga", 0.1264, 0.3444, 0.0607], ["O", 0.0517, 0.4884, 0.0176], ["O", 0.6771, 0.2559, 0.9544], ["Zr", 0.5693, 0.1298, 0.8779], ["O", 0.2793, 0.9173, 0.5915], ["O", 0.9797, 0.6191, 0.7734], ["Zr", 0.7646, 0.9957, 0.11], ["Ga", 0.922, 0.7626, 0.0801], ["O", 0.1643, 0.4595, 0.7625], ["O", 0.0476, 0.7195, 0.1774], ["O", 0.5678, 0.7149, 0.9356], ["O", 0.1708, 0.4232, 0.2019], ["O", 0.8935, 0.0936, 0.0197], ["O", 0.1933, 0.6501, 0.9459], ["Ga", 0.6078, 0.3954, 0.9071], ["Zr", 0.651, 0.8609, 0.8363], ["O", 0.3367, 0.7764, 0.818], ["O", 0.4339, 0.0991, 0.6648], ["O", 0.153, 0.954, 0.0527], ["O", 0.355, 0.3884, 0.6345], ["O", 0.0869, 0.8476, 0.7444], ["Zr", 0.8266, 0.534, 0.7224], ["Ga", 0.6262, 0.3149, 0.6458], ["O", 0.6123, 0.0759, 0.0611], ["O", 0.2879, 0.2428, 0.7897], ["Zr", 0.3987, 0.656, 0.9465], ["O", 0.7254, 0.501, 0.8721], ["O", 0.4073, 0.9931, 0.193], ["O", 0.8927, 0.1852, 0.4339], ["O", 0.4205, 0.2824, 0.1863], ["Ga", 0.0882, 0.5496, 0.8716], ["Ga", 0.2758, 0.9038, 0.1567], ["O", 0.4966, 0.9513, 0.4449], ["Ga", 0.5073, 0.9044, 0.287], ["O", 0.2031, 0.8722, 0.2933], ["O", 0.2603, 0.9964, 0.8437], ["O", 0.5072, 0.9602, 0.8724], ["O", 0.2162, 0.625, 0.3131], ["O", 0.8812, 0.8047, 0.3748], ["O", 0.1497, 0.1886, 0.0095], ["O", 0.5397, 0.3054, 0.785], ["O", 0.2798, 0.396, 0.9816], ["O", 0.9177, 0.3109, 0.8928], ["Ga", 0.0363, 0.1518, 0.5187], ["Ga", 0.1249, 0.8909, 0.5918], ["Ga", 0.6743, 0.5857, 0.4955], ["Zr", 0.3865, 0.9224, 0.7257], ["O", 0.0521, 0.9905, 0.4809], ["O", 0.3531, 0.2016, 0.461], ["Ga", 0.6203, 0.8913, 0.5341], ["Zr", 0.0347, 0.8941, 0.3076], ["O", 0.5132, 0.5498, 0.4905], ["Ga", 0.9358, 0.7849, 0.7887], ["O", 0.7929, 0.6677, 0.0959], ["Ga", 0.89, 0.7685, 0.53], ["O", 0.6737, 0.3495, 0.3578], ["O", 0.5149, 0.4786, 0.2535], ["O", 0.4204, 0.161, 0.9811], ["Ga", 0.3108, 0.2291, 0.6244], ["Zr", 0.1653, 0.5959, 0.1347], ["O", 0.9534, 0.1183, 0.6705], ["Ga", 0.7154, 0.6424, 0.9597], ["O", 0.0411, 0.0621, 0.2377], ["O", 0.9881, 0.2845, 0.1457], ["O", 0.7528, 0.416, 0.114], ["O", 0.4653, 0.7513, 0.2916], ["O", 0.7964, 0.1596, 0.2229], ["O", 0.0625, 0.7556, 0.5085], ["O", 0.938, 0.3982, 0.6678], ["Ga", 0.9702, 0.2019, 0.2849], ["O", 0.7159, 0.0255, 0.5186], ["O", 0.0972, 0.2478, 0.3803], ["O", 0.7543, 0.2232, 0.68], ["Ga", 0.3161, 0.4027, 0.8109], ["Ga", 0.1787, 0.3828, 0.3613], ["Ga", 0.0462, 0.0763, 0.0734], ["O", 0.7501, 0.8815, 0.9804], ["O", 0.6716, 0.7576, 0.4681], ["O", 0.5747, 0.2347, 0.5133], ["Zr", 0.7181, 0.1779, 0.3853], ["O", 0.7076, 0.0272, 0.789], ["O", 0.3496, 0.5808, 0.1268], ["O", 0.7772, 0.7117, 0.8138], ["O", 0.3339, 0.4217, 0.3796], ["Zr", 0.4784, 0.3191, 0.3598]]}, "structure_after_r2scan": {"lattice_angstrom": [[11.458, 0.13, 0.156], [0.13, 11.441, 0.031], [0.156, 0.031, 11.059]], "sites_fractional": [["O", 0.9076, 0.9027, 0.1673], ["O", 0.5034, 0.4828, 0.9916], ["Zr", 0.8312, 0.2778, 0.0487], ["Ga", 0.2715, 0.1384, 0.9156], ["Ga", 0.6788, 0.4706, 0.2414], ["O", 0.1435, 0.2414, 0.6119], ["O", 0.6876, 0.4685, 0.6234], ["Ga", 0.1587, 0.6313, 0.4703], ["Ga", 0.3967, 0.5414, 0.6174], ["O", 0.7309, 0.588, 0.3346], ["Ga", 0.3955, 0.42, 0.0992], ["O", 0.3177, 0.7966, 0.0428], ["O", 0.8244, 0.6296, 0.5704], ["Ga", 0.7424, 0.7496, 0.298], ["Ga", 0.0971, 0.3965, 0.6327], ["Ga", 0.4736, 0.1016, 0.4878], ["Zr", 0.1851, 0.8399, 0.9057], ["O", 0.5504, 0.1448, 0.3157], ["Ga", 0.8968, 0.2554, 0.744], ["O", 0.9979, 0.7948, 0.9412], ["O", 0.8568, 0.8694, 0.6595], ["O", 0.1101, 0.4774, 0.4877], ["Zr", 0.3954, 0.6046, 0.3373], ["Ga", 0.476, 0.1307, 0.1482], ["O", 0.3079, 0.6399, 0.5236], ["O", 0.6685, 0.8877, 0.2407], ["O", 0.5621, 0.8484, 0.6726], ["Ga", 0.8038, 0.0495, 0.6558], ["O", 0.3958, 0.5482, 0.7886], ["Ga", 0.1217, 0.3457, 0.0611], ["O", 0.0518, 0.492, 0.0181], ["O", 0.6746, 0.2523, 0.961], ["Zr", 0.5659, 0.1293, 0.8817], ["O", 0.2806, 0.9127, 0.588], ["O", 0.9833, 0.6199, 0.7647], ["Zr", 0.7633, 0.9972, 0.109], ["Ga", 0.9234, 0.7639, 0.0838], ["O", 0.1658, 0.4572, 0.7646], ["O", 0.0449, 0.7185, 0.1826], ["O", 0.5704, 0.7153, 0.9399], ["O", 0.1674, 0.4215, 0.2045], ["O", 0.8934, 0.095, 0.0157], ["O", 0.1955, 0.6511, 0.9447], ["Ga", 0.6121, 0.3944, 0.9127], ["Zr", 0.6503, 0.8609, 0.8374], ["O", 0.341, 0.7773, 0.8134], ["O", 0.4322, 0.0967, 0.657], ["O", 0.1514, 0.9506, 0.0534], ["O", 0.3591, 0.3863, 0.6354], ["O", 0.0864, 0.8484, 0.743], ["Zr", 0.8288, 0.536, 0.7235], ["Ga", 0.6284, 0.3196, 0.6458], ["O", 0.6066, 0.0712, 0.0614], ["O", 0.2909, 0.2416, 0.793], ["Zr", 0.4015, 0.6565, 0.9453], ["O", 0.7232, 0.5035, 0.8742], ["O", 0.4058, 0.9912, 0.199], ["O", 0.8971, 0.1914, 0.4311], ["O", 0.4271, 0.2848, 0.1878], ["Ga", 0.0899, 0.5567, 0.8696], ["Ga", 0.2784, 0.9031, 0.1584], ["O", 0.5001, 0.9488, 0.4457], ["Ga", 0.5098, 0.8976, 0.2856], ["O", 0.1992, 0.8709, 0.2956], ["O", 0.2608, 0.9956, 0.8404], ["O", 0.5057, 0.9594, 0.8721], ["O", 0.2144, 0.6251, 0.3131], ["O", 0.8791, 0.8036, 0.3697], ["O", 0.1448, 0.1883, 0.0125], ["O", 0.5428, 0.3055, 0.7898], ["O", 0.2776, 0.3926, 0.9852], ["O", 0.9134, 0.3092, 0.8941], ["Ga", 0.04, 0.1498, 0.5218], ["Ga", 0.1284, 0.8882, 0.5866], ["Ga", 0.6717, 0.59, 0.4977], ["Zr", 0.391, 0.9236, 0.7182], ["O", 0.051, 0.9901, 0.4802], ["O", 0.3561, 0.2078, 0.4576], ["Ga", 0.6279, 0.8928, 0.5287], ["Zr", 0.0324, 0.8946, 0.3057], ["O", 0.5122, 0.5538, 0.4918], ["Ga", 0.937, 0.7841, 0.7887], ["O", 0.7876, 0.6816, 0.1097], ["Ga", 0.8896, 0.7687, 0.5286], ["O", 0.6735, 0.3482, 0.353], ["O", 0.5154, 0.4822, 0.2539], ["O", 0.4135, 0.1553, 0.987], ["Ga", 0.3137, 0.2277, 0.6249], ["Zr", 0.1635, 0.5944, 0.1363], ["O", 0.9517, 0.1159, 0.6724], ["Ga", 0.7154, 0.6415, 0.9688], ["O", 0.0368, 0.0645, 0.2368], ["O", 0.9796, 0.2942, 0.1503], ["O", 0.7466, 0.4254, 0.1033], ["O", 0.4609, 0.7503, 0.2849], ["O", 0.7823, 0.1587, 0.2165], ["O", 0.0598, 0.7563, 0.507], ["O", 0.9382, 0.3973, 0.6685], ["Ga", 0.986, 0.2091, 0.2885], ["O", 0.7216, 0.0251, 0.5134], ["O", 0.1103, 0.2432, 0.3822], ["O", 0.7572, 0.2253, 0.6723], ["Ga", 0.3171, 0.4003, 0.8132], ["Ga", 0.1854, 0.3803, 0.3653], ["Ga", 0.0421, 0.0719, 0.0684], ["O", 0.7558, 0.8873, 0.9741], ["O", 0.6682, 0.7565, 0.4589], ["O", 0.5756, 0.2379, 0.5156], ["Zr", 0.7229, 0.1802, 0.3867], ["O", 0.7005, 0.0309, 0.7863], ["O", 0.3463, 0.5791, 0.1264], ["O", 0.7825, 0.7092, 0.822], ["O", 0.3354, 0.426, 0.3798], ["Zr", 0.4818, 0.3241, 0.3624]]}, "run_times": ["r²SCAN and HSE06 on the channel's crystal in our DFT code (8 atoms): 8 s on 16 vCPUs (Intel Xeon).", "melt, quench and vibrations of the glass with PET-MAD, 6 runs (114 atoms): 2,698 to 2,878 s each on 4 vCPUs (AMD EPYC).", "r²SCAN relaxation of the glass in our DFT code, 6 runs (114 atoms): 90 to 799 s each on 16 vCPUs (AMD EPYC, Intel Xeon).", "levels of the glass in our DFT code, once with HSE06 and twice with dielectric-dependent PBE0, 6 runs (114 atoms): 331 to 737 s each on 16 vCPUs (AMD EPYC, Intel Xeon).", "melt and quench of the insulator on the channel with PET-MAD, 10 runs (286 atoms): 660 to 1,537 s each on 16 vCPUs (AMD EPYC, Intel Xeon).", "r²SCAN relaxation of the stack in our DFT code, 10 runs (382 atoms): 188 to 759 s each on 16 vCPUs (AMD EPYC, Intel Xeon)."]}